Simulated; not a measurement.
{"formula": "VO2", "space_group": "P4_2/mnm", "property": "effective masses", "method": {"name": "r²SCAN+U without spin–orbit coupling or phonons, as the bare bands' conductivity masses, averaged over each edge's carriers at 300 K", "program": "The DFT code and BoltzTraP2 26.3.1"}, "notes": ["A carrier's mass is the harmonic mean over directions.", "The distance to the next band is the least at one k-point, among the states within 0.1 eV of the edge.", "The masses are averaged over magnetic domains.", "A density-of-states mass is that of one band with both spins which would hold as many carriers.", "The moments are held in their order, which a real crystal may have lost at 300 K. Another order, even of nearly the same energy, can halve or double a heavy mass.", "The calculated cell is nearly 2 copies of a smaller one. That folds the bands, so the next band can be the same one, brought from another wavevector.", "These masses can depend strongly on the U, and with the same U two codes differed by a quarter in one of our tests. Real carriers in such a crystal may hop as small polarons, which are left out.", "The remaining notes are on the crystal's structure and ground state.", "A measured crystal that otherwise matches it is reported with a distortion to a lower symmetry, which the calculated one lacks.", "r²SCAN+U can choose the wrong magnetic order, or give one to a crystal that really has none.", "A U can give moments to a compound with one d electron that really has none, as it does the metal SrVO₃, and VO₂, whose ions really pair."], "caution": "Some of these results are doubtful; see the notes after them.", "values": {"electron_mass_mₑ": 1.2, "electron_masses_by_direction_mₑ": {"in the ab plane": 1.0, "along c": 1.7}, "electron_density_of_states_mass_mₑ": 1.8, "effective_density_of_conduction_states_at_300_K_per_cm3": 6.1e+19, "distance_to_the_next_conduction_band_of_its_spin_eV": 0.0, "distance_to_the_conduction_bottom_of_the_other_spin_eV": 0.92, "hole_mass_mₑ": 3.1, "hole_masses_by_direction_mₑ": {"in the ab plane": 5.6, "along c": 1.6}, "hole_density_of_states_mass_mₑ": 2.7, "effective_density_of_valence_states_at_300_K_per_cm3": 1.1e+20, "distance_to_the_next_valence_band_of_its_spin_eV": 0.0, "distance_to_the_valence_top_of_the_other_spin_eV": 0.85}, "structure": {"cell": {"a": 4.448, "c": 2.997}, "sites": [["V", "2a", 0, 0, 0], ["O", "4f", 0.2985, 0.2985, 0]], "relaxed_in": "r²SCAN+U (U = 1 eV on V)", "starting_structure": "a calculated one from the Alexandria database"}, "ground_state": {"method": "r²SCAN+U", "program": "dft", "energy_above_hull_meV_per_atom": 9, "magnetic_order": "ferromagnetic", "kind_of_order_is_decided_in_this_method": false}, "notes_on_the_results": {"notes": ["Two bands of one spin meet at the conduction bottom, to within 5 meV.", "The gap of these bands, 0.51 eV, is well under HSE06's, 1.93, but HSE06 can overstate the gaps of such compounds, so either may be the nearer.", "The real crystal may be a metal, without these band edges.", "The remaining notes are on the crystal's structure and ground state.", "The crystal's relaxation began in space group Imma with 12 atoms in the primitive cell, and ended within 0.03 Å of the higher symmetry of space group P4_2/mnm.", "The crystal lies 9 meV per atom above another structure of this formula, one from our own calculations in space group P2_1/c.", "The magnetic order is undecided, since the lowest states are too close to rank with confidence.", "The gap depends on the order: in r²SCAN+U and on the same k-points, another state, with opposed spins and no net moment, has a gap that is 0.41 eV wider.", "A distortion to a lower symmetry strains the crystal by up to 0.3% and shifts atoms by up to 0.08 Å, which is averaged out in the structure that is given."], "on_the_method": {"known_error": "We have no test on magnets or on bands as narrow as its holes', whose masses depend strongly on the functional and the U, and whose real carriers often hop as small polarons."}}, "run_times": {"this_property": ["r²SCAN+U single point with band energies, 6 runs (12 atoms, 350 k-points, spin-polarised): from 8 s (bands at 1 k-point) to 25 s (bands at 320 k-points) on 16 vCPUs (AMD EPYC), summing to 1.9 min.", "BoltzTraP2, band interpolation and Boltzmann transport (12 atoms, 9 bands, 634 irreducible k-points): 19 s on 4 vCPUs (AMD EPYC).", "Together these used 31 vCPU-minutes."]}}